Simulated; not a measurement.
{"formula": "Zr2NiRh", "space_group": "P2_1/m", "property": "optical response and colour of a metal", "method": {"name": "r²SCAN", "program": "dft", "known_error": "In our tests on 21 metals, its reflectance near 633 nm missed the measured one by 4 percentage points in the median, but by 19 to 28 in copper, TiN and AuAl₂, and in an earlier test by 38 in VN."}, "notes": ["The spectrum is that of independent particles, without local fields or spin–orbit coupling. The free electrons' damping isn't calculated, but taken as 0.1 eV. The transitions between bands are smeared by 0.1 eV, and their lifetimes, which would smooth peaks and dips, are left out.", "A reflectance is a flat surface's at normal incidence, and the colour is that of its mirror reflection in daylight. They and ε are means over polarisations. The film is free-standing and has that mean ε, and the sunlight is AM1.5G. The sphere is far smaller than the wavelength, and a value for a range is a mean over photon energy.", "The lowest plasmon is taken as the first energy at which ε₁ rises through zero with an ε₂ under 2, or under 5 if that zero is sharp. The strongest peak of energy loss can lie far higher. Over 8 eV ε₁ often grazes zero, so the plasmon can be many eV wide, and another zero could have counted. Its energy hasn't been tested against measurement."], "structure": {"cell": {"a": 5.291, "b": 4.184, "c": 6.601, "beta": 108.05}, "sites": [["Zr", "2e", 0.2127, 0.25, 0.4313], ["Zr", "2e", 0.225, 0.25, 0.9309], ["Ni", "2e", 0.6758, 0.25, 0.2992], ["Rh", "2e", 0.6783, 0.25, 0.789]], "relaxed_in": "r²SCAN", "starting_structure": "a calculated one from the Alexandria database"}, "values": {"unscreened_plasma_energy_of_free_electrons_eV": 3.97, "least_unscreened_plasma_energy_over_polarisations_eV": 3.59, "polarisation_of_plasmon_and_onset": "in the direction in which the crystal conducts best", "lowest_plasmon_eV": 13.21, "interband_onset_eV": null, "reflectance_percent": {"450 nm": 48, "550 nm": 55, "633 nm": 58, "650 nm": 59}, "permittivity_at_633_nm": {"ε1": -1.7, "ε2": 24}, "interband_ε2": {"0.5 eV": 57, "0.75 eV": 43, "1 eV": 36, "1.25 eV": 30, "1.5 eV": 29, "2 eV": 23, "3 eV": 18, "5 eV": 11}, "plasmonic_quality_−ε1/ε2_at_633_nm": 0.07, "colour_CIELAB": {"L*": 79, "a*": 0, "b*": 6, "C*": 6}, "sunlight_absorbed_by_an_opaque_piece_percent": 41, "daylight_through_a_10_nm_film_percent": 22, "width_of_hyperbolic_range_eV": 0.0, "absorption_of_a_small_sphere_in_water_um2_per_um3": {"400 to 700 nm": 13, "700 to 1350 nm": 4.6}, "mean_interband_ε2_from_800_to_2500_nm": 37}, "ground_state": {"method": "r²SCAN", "program": "dft", "energy_above_hull_meV_per_atom": 12, "magnetic_order": "none"}, "notes_on_the_results": {"notes": ["The free electrons' plasma energy is 3.97 eV (4.2 at 3° from c, 4.1 along b and 3.6 nearly perpendicular to the bc plane). The plasmon is given for light polarised in the direction in which the crystal conducts best. That polarisation's ε₁ first rises through zero at 2.70 eV, but with an ε₂ of 15 that is too damped to count as a plasmon. The lowest zero that is sharp, or has little loss, is the plasmon at 13.21 eV.", "For light polarised in the direction in which the crystal conducts best, the ε₂ of the transitions between bands is already over 1 at 0.3 eV, the lowest energy that is looked at, so no onset is given. A clear window, in which it stays under 1 just above the plasmon, is looked for only where the plasmon lies under 5 eV.", "At 633 nm, by axis, ε is −7.2 + 24i at 5° from c, 0.99 + 25i along b and 1.1 + 24i nearly perpendicular to the bc plane. Depending on the polarisation, the reflectance runs from 56 to 63%, a contrast of 7 points.", "The absorption of a small sphere of it in water has no strong, clear peak between 0.5 and 5 eV, but rises to 48 μm² per μm³ by 5 eV. The sphere's plasmon needs ε₁ near −3.5 and a small ε₂.", "From 1.04 eV to 2.69 eV, ε₁ is negative for one polarisation and positive for another, and that is the widest of several such stretches. But to count as hyperbolic it has to be larger in size than ε₂ in both, and no such range is 0.05 eV wide. Within that stretch it comes nearest at 1.69 eV, where ε is −6.8 + 33i at 9° from c and 5.5 + 28i nearly perpendicular to the bc plane."]}, "run_times": {"this_property": ["r²SCAN single point with independent-particle optics (8 atoms, 420 k-points, 210-point k-mesh for the optics, 143 bands, k·p interpolation between the k-points): 1.9 min on 4 vCPUs (AMD EPYC)."]}}